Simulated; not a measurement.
{"formula": "HgSb2Se4", "space_group": "C2/m", "property": "Mössbauer parameters", "of": {"nucleus": "121Sb"}, "method": {"name": "r²SCAN+rVV10", "program": "dft", "known_error": "In our tests its isomer shifts missed 16 measured ones by 0.5 mm/s on average, and its quadrupole couplings missed 83 measured ones of various elements, three of them Sb's, by 10% in the median."}, "notes": ["The parameters are for atoms at rest. Velocities are for the γ ray of 37.13 keV. The coupling is eQVzz, for the ground level's tabulated quadrupole moment Q of −543 mb (Stone, IAEA, INDC(NDS)-0833, 2021). A site's number counts its element's sites in the structure's order.", "The isomer shift is against InSb, from the density at the nucleus by a straight line that is fitted to the measured shifts of 16 sites. In our tests that line put InSb itself at +0.47 mm/s, and not at zero. How well it ranks similar crystals hasn't been tested.", "Spin–orbit coupling is left out, which can move the gradients at and beside Hg and Sb. In our tests it moved some heavy elements' by next to nothing, and Bi's in Bi₂Se₃ by over half.", "The remaining notes are on the crystal's structure and ground state.", "Without spin–orbit coupling, a narrow gap in r²SCAN+rVV10 of a compound of Sb, Te, Hg or Tl can be too wide as well as too narrow."], "values": {"sites": {"Sb1": {"isomer_shift_mm_per_s": -6.61, "quadrupole_coupling_mm_per_s": 5.78, "Vzz_1e21_V_per_m2": -13.2, "asymmetry": 0.09, "Vzz_axis": "towards a neighbouring Se"}, "Sb2": {"isomer_shift_mm_per_s": -6.42, "quadrupole_coupling_mm_per_s": 7.15, "Vzz_1e21_V_per_m2": -16.3, "asymmetry": 0.02, "Vzz_axis": "along c (towards a neighbouring Se)"}}, "mean_isomer_shift_mm_per_s": -6.52}, "structure": {"cell": {"a": 14.881, "b": 4.094, "c": 14.392, "beta": 117.12}, "sites": [["Hg", "2a", 0, 0, 0], ["Hg", "2c", 0, 0, 0.5], ["Sb", "4i", 0.2321, 0, 0.3724], ["Sb", "4i", 0.3471, 0, 0.13], ["Se", "4i", 0.0043, 0, 0.8287], ["Se", "4i", 0.1548, 0, 0.6701], ["Se", "4i", 0.31, 0, 0.9342], ["Se", "4i", 0.3697, 0, 0.5685]], "relaxed_in": "r²SCAN+rVV10", "starting_structure": "a guess, made by putting other elements into another crystal's structure, and relaxing or resizing it with learned potentials"}, "ground_state": {"method": "r²SCAN+rVV10", "program": "dft", "energy_above_hull_meV_per_atom": 1, "magnetic_order": "none"}, "notes_on_the_results": {"notes": ["By Löwdin's projections, Sb1's valence shell holds 1.91 s and 2.47 p electrons, of which the p orbital along the axis of Vzz holds 0.87 electrons, and the two across it 0.80 each on average; Sb2's valence shell holds 1.91 s and 2.48 p electrons, of which the p orbital along the axis of Vzz holds 0.89 electrons, and the two across it 0.79 each on average. These counts move charge from anions to cations, so they compare only between sites with like neighbours, and to about 0.03 electron. In our tests an imbalance of under 0.2 electron followed the gradient poorly. In a few test crystals an s electron was worth about −19 mm/s of shift, and a p electron +1."]}, "run_times": {"this_property": ["r²SCAN+rVV10 single point with electric field gradients (14 atoms, 120 k-points): 14 s on 16 vCPUs (Intel Xeon).", "r²SCAN+rVV10 single point (14 atoms, 120 k-points): 20 s on 16 vCPUs (Intel Xeon).", "Together these used 9.1 vCPU-minutes."]}}